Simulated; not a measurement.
{"formula": "Sc6Mg3O", "space_group": "R-3m", "property": "surface energy and work function", "of": {"face": "(1 0 -1 1)", "terminations": ["O, with ScMg2 at 1.04 Å beneath it as cut", "ScMg2, with 2 Sc at 0.37 Å beneath it as cut"]}, "method": {"name": "r²SCAN on a slab", "program": "dft", "known_error": "In our r²SCAN tests on four faces of Fe and Ni, work functions were 0.25 to 1.0 eV too low, and Fe's mean surface energy matched measurement; other magnets' are untested."}, "notes": ["The slab was started in the crystal's magnetic order, and no other was tried at the face.", "The surface stress is rough: in our test on one face of a metal, it went from 0.8 to 1.9 N/m with the mesh and the thickness.", "The cut breaks 20.8 Sc–Mg (3.24 to 3.27 Å), 12.1 Sc–Sc (3.11 to 3.33 Å), 5.2 Sc–O (2.24 Å) and 3.5 Mg–Mg (3.21 Å) bonds per nm², for the two new faces together.", "The slab's two sides differ, so its energy and stress are their means, and any pair of numbers is in the order of the terminations.", "The slab is bare and stoichiometric. A learned potential (PET-OMat) chose its cut and starting positions, from which r²SCAN relaxed it, with its middle held. A reconstruction may have been missed, and no other thickness was tried."], "caution": "The crystal's structure or ground state is in some doubt; see the notes after the results.", "structure": {"cell": {"a": 9.685, "c": 15.794}, "sites": [["Sc", "18h", 0.1084, 0.8916, 0.4186], ["Sc", "18h", 0.1111, 0.8889, 0.0788], ["Mg", "18h", 0.1089, 0.8911, 0.7523], ["O", "3a", 0, 0, 0], ["O", "3b", 0, 0, 0.5]], "relaxed_in": "r²SCAN", "starting_structure": "a calculated one from the Alexandria database", "slab": {"atoms": 40, "thickness_A": 14.8, "surface_cell": {"a": 7.68, "b": 7.68, "gamma": 101.8}}}, "values": {"mean_surface_energy_J_per_m2": 0.97, "work_function_eV": [3.48, 3.6], "mean_tensile_surface_stress_averaged_over_directions_N_per_m": 0.0, "outer_atoms_move_out_from_slab_middle_A": [{"O": -0.6}, {"Sc": -0.07, "Mg": -0.1}]}, "ground_state": {"method": "r²SCAN", "program": "dft", "energy_above_hull_meV_per_atom": 82, "magnetic_order": "ferromagnetic", "kind_of_order_is_decided_in_this_method": false}, "notes_on_the_results": {"notes": ["Another cut of this face gives 0.97 J/m².", "The remaining notes are on the crystal's structure and ground state.", "The magnetic order is undecided, since the lowest states are too close to rank with confidence. DFT often gives a metal weak moments that the real one lacks, so this one's may not be real."]}, "run_times": {"this_property": ["The learned potential PET-OMat, first guess at the structure, which DFT may not use (20 atoms): 11 s on 4 vCPUs (AMD EPYC).", "The learned potential PET-OMat, screening and relaxations of candidate slabs, 4 runs: from 59 s (at most 96 atoms, 1 face) to 4.6 min (at most 96 atoms, 11 faces) on 16 vCPUs (AMD EPYC), summing to 9.4 min.", "r²SCAN relaxation in a fixed cell, 4 runs (spin-polarised, cell with vacuum): from 2.1 min (40 atoms, 16 k-points, 5 steps) to 8.5 min (80 atoms, 12 k-points, 7 steps) on 16 vCPUs (AMD EPYC), summing to 22 min.", "r²SCAN relaxation in a fixed cell (40 atoms, 20 k-points, spin-polarised, cell with vacuum, 5 steps): 9 s on one H100 GPU.", "r²SCAN single point, 3 runs (spin-polarised): from 7 s (20 atoms, 576 k-points) to 23 s (80 atoms, 32 k-points, cell with vacuum) on one H100 GPU, summing to 41 s.", "r²SCAN single point, 7 runs (spin-polarised): from 2.0 min (20 atoms, 468 k-points) to 7.2 min (80 atoms, 24 k-points, cell with vacuum) on 16 vCPUs, summing to 31 min.", "Together these used 17 vCPU-hours and 50 s of an H100.", "These runs were for 5 cuts of its faces together."]}}